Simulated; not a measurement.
{"material": "amorphous Si₆₂Al₃₈ oxynitride with 43% N", "family": "silicate glasses and oxynitrides", "design": {"base": "Al", "second": "Si", "second_percent": 62, "third": null, "third_percent": 0, "fourth": null, "fourth_percent": 0, "nitrogen": 43}, "nominal_atomic_percent": {"Al": 15.26, "N": 25.73, "O": 34.11, "Si": 24.9}, "method": "One cell of this glass, which learned potentials quenched from the melt and DFT then relaxed. One cell's values scatter about the glass's. Springs kept the hot anions from pairing. So fast a quench leaves more disorder than a real glass has, and the composition may really crystallise or unmix. VASP then calculated the cells in r²SCAN+rVV10 at one k-point, without spin. A cell counts as relaxed if no force is over 0.15 eV/Å. A learned potential proposes how the ions follow a strain or a field, and directions in which it slides are pinned. That can leave one cell's modulus a fifth too high. The moduli are Voigt's averages, an upper bound. Neighbours are counted within 1.32 times the cation's usual distance to its three nearest anions, and their means are over the cations. The mean bond length averages each kind of bond's median. The formation energy is from the elements' crystals and molecules, whose runs had their own cutoff and k-meshes, with no correction. The electrons' responses are plain r²SCAN's. The spectrum is of independent electrons on a finer mesh, with the empty bands raised by HSE06's shift. Tauc's line is fitted where α is 30,000 to 200,000 per cm, and no gap is given where it ends well below the cells' lowest transitions. The index is at 633 nm, from ε∞ in a finite field, with that spectrum's dispersion.", "check_against_measurements": {"summary": "Against measurements on dense films and bulk glasses of oxides and oxynitrides, this method's mean error, and its root-mean-square error in a change, were: density 1% low and 5% (45 cases); Young's modulus 18% low and 21% (29 cases); index 1% high and 3% (34 cases); dielectric constant κ 3% low and 37% (76 cases); Tauc gap 13% low and 23% (31 cases, and 1 with no value). Over amorphous materials of all sorts, they were 1% high and 2% for 50 bond lengths, and 1% high and 13% for 53 coordination numbers. No formation energy or thermal conductivity was compared.", "properties": {"density": {"bar": "met", "least_change_taken_as_resolved": "12%"}, "Young's modulus": {"bar": "missed, with an error in a change of 21% (23% among films), against a bar of 11% and 64% for predicting no change", "least_change_taken_as_resolved": "26%"}, "refractive index": {"bar": "missed, with an error in a change of 4.1% among films, against a bar of 3.5% and 19% for predicting no change", "least_change_taken_as_resolved": "7%"}, "dielectric constant κ": {"bar": "missed, with an error in a change of 37% (45% among films), against a bar of 15% and 90% for predicting no change", "least_change_taken_as_resolved": "45%"}, "Tauc gap": {"bar": "missed, with an error in a change of 23%, against a bar of 9% and 39% for predicting no change", "least_change_taken_as_resolved": "26%"}, "mean bond length": {"bar": "missed, with an error in a change of 2.7% among films, against a bar of 2% and 22% for predicting no change", "least_change_taken_as_resolved": "4%"}, "mean coordination number": {"bar": "missed, with an error in a change of 13% (15% among films), against a bar of 10% and 69% for predicting no change", "least_change_taken_as_resolved": "17%"}}}, "atoms_in_the_cell": {"Al": 15, "N": 25, "O": 33, "Si": 24}, "density_g_per_cm3": 3.048, "youngs_modulus_gpa": 192.892, "mean_coordination": 4.256, "mean_bond_length_angstrom": 1.759, "formation_energy_ev_per_atom": -2.155, "bulk_modulus_gpa": 138.927, "shear_modulus_gpa": 76.026, "failures": [], "structure_from_the_learned_potential": {"cubic_cell_side_angstrom": 10.223, "positions_angstrom": {"Al": [[7.411, 9.499, 7.932], [0.111, 6.615, 1.654], [4.83, 8.93, 6.208], [4.204, 6.227, 6.512], [5.717, 7.262, 9.316], [6.504, 10.01, 0.837], [5.7, 3.909, 4.63], [8.493, 5.739, 8.562], [2.366, 4.026, 0.666], [9.113, 3.976, 6.499], [1.369, 4.78, 7.308], [2.496, 8.096, 0.384], [2.597, 7.313, 3.531], [6.468, 0.811, 3.438], [8.098, 5.804, 3.976]], "N": [[5.522, 5.375, 8.738], [8.253, 9.726, 6.351], [5.609, 10.21, 7.353], [9.307, 2.768, 2.696], [3.017, 9.655, 1.203], [10.108, 4.38, 8.338], [2.989, 9.173, 3.93], [3.505, 4.925, 1.967], [7.686, 4.838, 7.225], [8.122, 4.689, 10.073], [7.592, 7.745, 8.764], [9.203, 2.135, 5.604], [4.415, 7.539, 2.607], [8.695, 7.214, 5.035], [2.761, 2.41, 1.584], [3.269, 3.955, 9.309], [6.074, 8.188, 4.997], [6.099, 6.304, 0.879], [2.694, 6.166, 7.623], [9.428, 2.105, 10.147], [6.275, 5.557, 3.832], [3.723, 6.776, 10.161], [0.56, 4.454, 0.863], [4.265, 1.291, 9.804], [4.006, 3.198, 4.266]], "O": [[7.895, 9.66, 3.69], [5.073, 4.753, 6.268], [1.772, 7.211, 1.81], [2.25, 1.286, 5.051], [0.502, 7.651, 6.968], [6.913, 2.508, 3.762], [7.867, 8.839, 1.099], [4.011, 1.888, 6.692], [9.442, 9.643, 9.434], [0.14, 5.304, 6.058], [9.773, 0.269, 1.918], [6.37, 2.816, 6.101], [9.714, 7.075, 0.047], [2.134, 3.597, 6.363], [4.898, 7.607, 7.426], [3.895, 6.663, 4.847], [5.648, 3.513, 0.575], [0.026, 0.966, 7.653], [5.307, 9.022, 9.91], [1.56, 0.938, 9.797], [7.388, 1.101, 1.718], [5.734, 2.883, 8.351], [6.926, 0.414, 9.371], [5.407, 10.081, 2.34], [9.523, 5.464, 2.814], [8.458, 4.281, 4.752], [2.787, 9.001, 6.482], [5.532, 0.596, 4.928], [9.666, 7.937, 2.611], [1.912, 8.488, 9.015], [1.507, 3.926, 3.397], [0.448, 9.864, 5.315], [1.24, 7.027, 4.529]], "Si": [[1.997, 7.868, 7.568], [0.057, 6.877, 5.566], [6.164, 4.22, 7.428], [8.491, 2.76, 4.213], [9.602, 0.591, 6.187], [3.057, 2.589, 5.577], [7.743, 8.608, 5.139], [5.508, 1.44, 6.322], [6.487, 4.863, 0.131], [3.949, 9.261, 2.541], [5.359, 6.953, 4.033], [2.835, 1.012, 0.616], [5.267, 0.205, 9.004], [3.093, 3.532, 2.894], [9.609, 3.849, 9.89], [0.166, 4.066, 2.502], [4.672, 2.95, 9.589], [3.748, 5.554, 8.992], [4.483, 6.229, 1.43], [2.071, 9.923, 5.113], [8.89, 9.248, 2.418], [8.952, 1.636, 1.495], [0.051, 0.854, 9.261], [8.711, 8.27, 9.932]]}}, "structure_relaxed_by_dft": {"cubic_cell_side_angstrom": 10.215, "positions_angstrom": {"Al": [[7.434, 9.498, 7.949], [0.121, 6.621, 1.676], [4.832, 8.927, 6.193], [4.205, 6.222, 6.515], [5.703, 7.261, 9.292], [6.498, 9.989, 0.841], [5.699, 3.901, 4.626], [8.473, 5.747, 8.525], [2.364, 4.014, 0.672], [9.113, 3.973, 6.482], [1.364, 4.781, 7.29], [2.477, 8.087, 0.389], [2.608, 7.314, 3.54], [6.463, 0.806, 3.436], [8.088, 5.796, 3.971]], "N": [[5.51, 5.36, 8.733], [8.244, 9.724, 6.353], [5.609, 10.201, 7.348], [9.289, 2.771, 2.681], [3.007, 9.644, 1.209], [10.104, 4.386, 8.321], [3.007, 9.179, 3.944], [3.499, 4.916, 1.964], [7.677, 4.827, 7.201], [8.115, 4.701, 10.052], [7.603, 7.725, 8.759], [9.205, 2.131, 5.593], [4.405, 7.531, 2.612], [8.685, 7.211, 5.03], [2.765, 2.403, 1.586], [3.261, 3.944, 9.307], [6.073, 8.184, 4.989], [6.088, 6.305, 0.876], [2.685, 6.167, 7.623], [9.411, 2.109, 10.119], [6.264, 5.548, 3.827], [3.708, 6.768, 10.154], [0.561, 4.445, 0.861], [4.26, 1.284, 9.801], [4.003, 3.182, 4.266]], "O": [[7.894, 9.668, 3.692], [5.056, 4.74, 6.259], [1.782, 7.208, 1.83], [2.218, 1.293, 5.054], [0.489, 7.644, 6.972], [6.899, 2.506, 3.752], [7.866, 8.82, 1.103], [3.998, 1.874, 6.687], [9.416, 9.645, 9.41], [0.143, 5.302, 6.032], [9.772, 0.27, 1.9], [6.362, 2.808, 6.097], [9.754, 7.095, 0.064], [2.136, 3.602, 6.355], [4.904, 7.602, 7.423], [3.893, 6.666, 4.856], [5.655, 3.504, 0.573], [0.051, 0.963, 7.634], [5.31, 9.006, 9.897], [1.557, 0.938, 9.788], [7.387, 1.088, 1.718], [5.718, 2.874, 8.338], [6.92, 0.418, 9.376], [5.405, 10.069, 2.334], [9.52, 5.462, 2.817], [8.446, 4.274, 4.744], [2.78, 8.994, 6.483], [5.523, 0.587, 4.923], [9.663, 7.937, 2.632], [1.901, 8.491, 9.013], [1.506, 3.913, 3.4], [0.439, 9.838, 5.301], [1.254, 7.043, 4.539]], "Si": [[1.987, 7.864, 7.567], [0.053, 6.877, 5.557], [6.158, 4.209, 7.413], [8.481, 2.755, 4.205], [9.598, 0.588, 6.177], [3.05, 2.584, 5.573], [7.738, 8.607, 5.141], [5.499, 1.429, 6.32], [6.48, 4.866, 0.127], [3.945, 9.256, 2.543], [5.359, 6.95, 4.033], [2.829, 1.006, 0.617], [5.262, 0.207, 8.995], [3.095, 3.528, 2.897], [9.599, 3.86, 9.871], [0.168, 4.06, 2.499], [4.665, 2.94, 9.587], [3.736, 5.543, 8.992], [4.476, 6.221, 1.432], [2.063, 9.916, 5.109], [8.89, 9.247, 2.42], [8.943, 1.64, 1.478], [0.051, 0.861, 9.242], [8.72, 8.255, 9.927]]}}, "run_times": ["melt and quench on the learned potential PET-MAD-S 1.6 (with VASP's single points, to correct its pressure), 6 runs (95 to 97 atoms): 6,098 to 6,372 s each on 4 vCPUs (AMD EPYC).", "r²SCAN+rVV10 relaxation in VASP, 6 runs (95 to 97 atoms): 153 to 319 s each on 16 vCPUs (AMD EPYC, Intel Xeon).", "r²SCAN response to a field in VASP, 4 runs (97 atoms): 592 to 985 s each on 16 vCPUs (AMD EPYC).", "r²SCAN+rVV10 force constants in VASP, 4 runs (97 atoms): 387 to 951 s each on 16 vCPUs (AMD EPYC, Intel Xeon).", "r²SCAN+rVV10 elastic constants in VASP, 6 runs (95 to 97 atoms): 512 to 832 s each on 16 vCPUs (AMD EPYC, Intel Xeon).", "HSE06 levels in VASP, 4 runs (97 atoms): 96 to 116 s each on 16 vCPUs (AMD EPYC, Intel Xeon).", "r²SCAN optical spectrum in VASP, 4 runs (97 atoms): 334 to 482 s each on 16 vCPUs (AMD EPYC, Intel Xeon)."]}